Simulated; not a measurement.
{"formula": "CaMg2Ni9", "space_group": "R-3m", "property": "electric field gradients and quadrupole couplings", "method": {"name": "r²SCAN", "program": "our DFT code", "known_error": "In our tests on 74 crystals, none a known magnet or with a U, 83 quadrupole couplings lay typically 10% from the measured ones, but small ones can be far off, and in four salts with nearly degenerate d orbitals Fe's Mössbauer splittings were mostly 1.6 to 3 times too large."}, "notes": ["The gradients are for atoms at rest. Vzz is the tensor's principal value of largest size. A coupling is the size of eQVzz/h, for the isotope's tabulated quadrupole moment Q (Stone, IAEA, INDC(NDS)-0833, 2021). A site's number counts its element's sites in the structure's order.", "The gradients are those of the magnetic state, whose order, uneven filling of the orbitals or slight distortion can give a site a gradient or an asymmetry that the structure's symmetry forbids. Where it makes a site's atoms differ, the largest is given. An NQR line leaves out the hyperfine field of that order, which would split it.", "The remaining notes are on the crystal's structure and ground state.", "r²SCAN can give a metal moments that are too large, or that the real one lacks, and can choose the wrong order."], "caution": "Some of these results are doubtful; see the notes after them.", "values": {"sites": {"Ca": {"Vzz_1e21_V_per_m2": 2.08, "asymmetry": 0.0, "isotope": "43Ca", "quadrupole_coupling_size_MHz": 2.05, "highest_NQR_line_MHz": 0.44}, "Mg": {"Vzz_1e21_V_per_m2": 0.19, "asymmetry": 0.0, "Vzz_axis": "along c", "isotope": "25Mg", "quadrupole_coupling_size_MHz": 0.935, "highest_NQR_line_MHz": 0.281}, "Ni1": {"Vzz_1e21_V_per_m2": -0.68, "asymmetry": 0.0, "isotope": "61Ni", "quadrupole_coupling_size_MHz": 2.66, "highest_NQR_line_MHz": 1.33}, "Ni2": {"Vzz_1e21_V_per_m2": 0.65, "asymmetry": 0.0, "isotope": "61Ni", "quadrupole_coupling_size_MHz": 2.54, "highest_NQR_line_MHz": 1.27}, "Ni3": {"Vzz_1e21_V_per_m2": -1.25, "asymmetry": 0.31, "isotope": "61Ni", "quadrupole_coupling_size_MHz": 4.91, "highest_NQR_line_MHz": 2.5}}}, "structure": {"cell": {"a": 4.82, "c": 23.339}, "sites": [["Ca", "3a", 0, 0, 0], ["Mg", "6c", 0, 0, 0.1434], ["Ni", "3b", 0, 0, 0.5], ["Ni", "6c", 0, 0, 0.3336], ["Ni", "18h", 0.1654, 0.8346, 0.2491]], "relaxed_in": "r²SCAN", "starting_structure": "a calculated one from the Materials Project"}, "ground_state": {"method": "r²SCAN", "program": "our DFT code", "energy_above_hull_meV_per_atom": 0, "magnetic_order": "ferromagnetic"}, "notes_on_the_results": {"notes": ["The gradient at Ni1, Ni2 and Ni3 is less sure than the known error says. In our repeats of gradients over 0.3 × 10²¹ V/m² that passed our other checks, our DFT code's and VASP's sizes differed by over a quarter at 17 of 48 sites of Ni and 12 of 44 of Ir, against 4% of all others.", "At Ca, Ni1, Ni2 and Ni3, a coarser mesh of k-points may change the gradient by up to a quarter, or by 0.04 × 10²¹ V/m² where it is small."]}, "run_times": {"this_property": ["Our DFT code, r²SCAN single point with electric field gradients, 2 runs (12 atoms, spin-polarised): 32 s (700 k-points) and 43 s (1,323 k-points) on 16 vCPUs (AMD EPYC)."]}}